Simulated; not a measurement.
{"formula": "HfZr5In6", "space_group": "Immm", "property": "Bader charges", "method": {"name": "r²SCAN, with Bader's analysis of the density", "program": "our DFT code", "known_error": "In our tests on over 100 crystals, our DFT code's and VASP's mean charges of an element differed by 0.01 e in the median, and by about 0.3 e at most, in perchlorates, where our DFT code's match a calculation with all the electrons."}, "notes": ["A Bader charge is not an oxidation state: in a salt it's usually smaller, and in an alloy it also counts how the atoms share the space.", "Our own script averages the atoms' charges, and gives any maximum of the density on a bond between two like atoms of a non-metal or metalloid to those atoms.", "Electrons between the atoms, as in an electride, count as an atom's unless the density has a maximum there.", "The values leave out spin–orbit coupling."], "structure": {"cell": {"a": 4.438, "b": 8.862, "c": 13.323}, "sites": [["Hf", "2a", 0, 0, 0], ["Zr", "2d", 0.5, 0, 0.5], ["Zr", "4i", 0, 0, 0.3331], ["Zr", "4j", 0.5, 0, 0.1651], ["In", "4h", 0, 0.25, 0.5], ["In", "8l", 0, 0.25, 0.1664]], "relaxed_in": "r²SCAN", "starting_structure": "a calculated one from the Alexandria database"}, "values": {"mean_charges_e": {"Hf": 0.78, "Zr": 0.88, "In": -0.86}, "mean_basin_volumes_Å3": {"Hf": 19.0, "Zr": 18.3, "In": 25.2}}, "ground_state": {"method": "r²SCAN", "program": "our DFT code", "energy_above_hull_meV_per_atom": 0, "magnetic_order": "none"}, "run_times": {"this_property": ["Our DFT code, r²SCAN single point with Bader charges (12 atoms, 400 k-points): 16 s on 16 vCPUs (AMD EPYC)."]}}